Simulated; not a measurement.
{"formula": "CuGa(SO4)2", "space_group": "C2/m", "property": "phonon spectrum", "method": {"name": "harmonic phonons by finite displacements in r²SCAN", "program": "Our DFT code for the forces and phonopy 4.13 for the interpolation, with our own scripts for the force constants and sums", "known_error": "In our tests of r²SCAN, 11 of 136 crystals with a measured structure had an imaginary mode, and in 7 crystals whose lowest mode was at 20i to 73i cm⁻¹, VASP's lay within 9 cm⁻¹ of it."}, "notes": ["The force constants are from frozen waves at 6 distinct wavevectors, on a superlattice that is at least 9 Å across.", "The LO–TO splitting is from Born charges and ε∞ found by perturbation theory in our DFT code with r²SCAN.", "The optical frequencies at Γ are without the shift of the longitudinal modes.", "The zone's boundary is listed only where a wave doubles the cell.", "The dispersion's lines are in the reciprocal axes of the conventional cell, and run from Γ up to the wave that doubles the primitive cell. A point with * is interpolated, which is least sure for the lowest branches, and can make a real mode imaginary. At ζ = 0 the longitudinal modes have their shift for that direction. On a superlattice under 10 Å across, a low mode with * can be off by half or more, as one was in our test of HfVGe.", "A negative frequency is an imaginary one.", "Wavevectors q are in the reciprocal axes of the conventional cell.", "The remaining notes are on the crystal's structure and ground state.", "r²SCAN binds monovalent Cu in oxides too weakly against divalent Cu and the metal, by about 0.1 eV for each Cu atom in our test against measurement. So it makes Cu₂O unstable against CuO and Cu, though the real one is stable.", "r²SCAN puts Cu's and Ag's filled d levels too high, so such a compound's gap is typically 0.8 to 1.5 eV too narrow, and can close."], "caution": "Some of these results are doubtful; see the notes after them.", "structure": {"cell": {"a": 8.051, "b": 5.131, "c": 7.43, "beta": 99.29}, "sites": [["Cu", "2a", 0, 0, 0], ["Ga", "2c", 0, 0, 0.5], ["S", "4i", 0.3256, 0, 0.2922], ["O", "4i", 0.2254, 0, 0.1109], ["O", "4i", 0.226, 0, 0.4422], ["O", "8j", 0.064, 0.2655, 0.6899]], "relaxed_in": "r²SCAN", "starting_structure": "a calculated one, made by putting other elements into a structure from the Materials Project or the Crystallography Open Database and relaxing it with the learned potential PET-OMat"}, "values": {"has_imaginary_modes": true, "most_imaginary_frequency_cm-1": -50, "most_imaginary_at": "q = (1, 0, 0)", "highest_frequency_cm-1": 1272, "optical_frequencies_at_gamma_cm-1": [34, 69, 80, 110, 154, 160, 168, 185, 223, 238, 248, 257, 313, 349, 360, 463, 474, 475, 488, 579, 580, 583, 584, 681, 684, 1016, 1030, 1043, 1058, 1083, 1107, 1186, 1257], "highest_longitudinal_frequency_at_gamma_cm-1": 1272, "frequencies_at_zone_boundary_cm-1": {"q = (1, 0, 0)": [-50, 46, 62, 84, 90, 129, 145, 153, 169, 192, 219, 232, 244, 267, 280, 301, 318, 360, 447, 459, 497, 501, 569, 580, 586, 592, 674, 692, 1024, 1026, 1036, 1065, 1143, 1181, 1219, 1242], "q = (1, 0, 1/2)": [-25, 60, 63, 88, 117, 124, 140, 170, 176, 186, 193, 222, 234, 273, 278, 281, 340, 354, 447, 472, 485, 501, 569, 576, 586, 595, 679, 688, 1023, 1028, 1034, 1066, 1151, 1197, 1214, 1224], "q = (0, 0, 1/2)": [-21, 38, 39, 63, 75, 93, 115, 126, 162, 173, 187, 227, 247, 262, 266, 272, 376, 377, 466, 474, 475, 485, 579, 580, 584, 585, 687, 698, 1015, 1036, 1043, 1059, 1084, 1110, 1259, 1263], "q = (1/2, 1/2, 1/2)": [34, 60, 64, 108, 124, 133, 145, 160, 176, 220, 221, 228, 255, 268, 269, 283, 334, 356, 459, 475, 478, 492, 571, 584, 586, 593, 681, 684, 1014, 1026, 1056, 1078, 1112, 1177, 1227, 1228], "q = (1/2, 1/2, 0)": [46, 54, 81, 102, 121, 141, 157, 158, 178, 200, 223, 237, 248, 258, 276, 287, 318, 370, 454, 473, 486, 489, 569, 586, 587, 595, 674, 688, 1016, 1025, 1059, 1074, 1112, 1207, 1215, 1221]}, "dispersion_cm-1": {"(ζ, 0, 0)": {"ζ = 0": [0, 0, 0, 34, 69, 80, 109, 156, 160, 168, 185, 223, 248, 257, 262, 342, 349, 361, 463, 474, 475, 495, 580, 583, 584, 591, 681, 684, 1016, 1039, 1043, 1058, 1083, 1162, 1246, 1257], "ζ = 1/2*": [-34, 53, 53, 72, 87, 114, 123, 149, 177, 184, 199, 203, 240, 264, 270, 319, 330, 372, 456, 464, 492, 493, 570, 579, 590, 592, 673, 695, 1018, 1031, 1041, 1063, 1112, 1171, 1234, 1249], "ζ = 1": [-50, 46, 62, 84, 90, 129, 145, 153, 169, 192, 219, 232, 244, 267, 280, 301, 318, 360, 447, 459, 497, 501, 569, 580, 586, 592, 674, 692, 1024, 1026, 1036, 1065, 1143, 1181, 1219, 1242]}, "(0, ζ, 0)": {"ζ = 0": [0, 0, 0, 34, 70, 80, 110, 154, 160, 168, 217, 223, 238, 248, 313, 314, 349, 360, 463, 475, 480, 488, 579, 580, 584, 586, 681, 684, 1016, 1030, 1043, 1083, 1107, 1186, 1194, 1257], "ζ = 1/2*": [46, 60, 63, 107, 126, 131, 161, 169, 179, 214, 214, 224, 241, 269, 271, 310, 335, 339, 455, 472, 486, 489, 566, 581, 587, 596, 673, 689, 1021, 1022, 1075, 1076, 1108, 1201, 1209, 1222], "ζ = 1": [-50, 46, 62, 84, 90, 129, 145, 153, 169, 192, 219, 232, 244, 267, 280, 301, 318, 360, 447, 459, 497, 501, 569, 580, 586, 592, 674, 692, 1024, 1026, 1036, 1065, 1143, 1181, 1219, 1242]}, "(0, 0, ζ)": {"ζ = 0": [0, 0, 0, 34, 69, 91, 109, 160, 165, 168, 185, 223, 244, 248, 257, 315, 349, 384, 463, 474, 475, 490, 580, 582, 583, 584, 681, 702, 1016, 1036, 1043, 1058, 1083, 1111, 1257, 1265], "ζ = 1/4*": [7, 25, 31, 57, 67, 85, 112, 148, 165, 169, 186, 226, 247, 249, 259, 297, 363, 382, 464, 474, 475, 488, 580, 580, 583, 584, 683, 700, 1015, 1036, 1043, 1059, 1084, 1111, 1258, 1265], "ζ = 1/2": [-21, 38, 39, 63, 75, 93, 115, 126, 162, 173, 187, 227, 247, 262, 266, 272, 376, 377, 466, 474, 475, 485, 579, 580, 584, 585, 687, 698, 1015, 1036, 1043, 1059, 1084, 1110, 1259, 1263]}}, "density_of_states": {"bin_width_cm-1": 100, "percent_of_modes": [11, 16, 16, 7, 11, 11, 6, 0, 0, 0, 11, 5, 6], "percent_imaginary": 0.5}, "mean_frequency_cm-1": null, "zero_point_energy_meV_per_atom": null, "vibrational_entropy_J_per_K_mol_atoms": null, "isochoric_heat_capacity_J_per_K_mol_atoms": null}, "ground_state": {"method": "r²SCAN", "program": "our DFT code", "energy_above_hull_meV_per_atom": 41, "magnetic_order": "none"}, "notes_on_the_results": {"notes": ["There are imaginary modes at 3 of the 6 wavevectors that were calculated. The lowest calculated mode is 50i cm⁻¹ at the zone-boundary point q = (1, 0, 0). It has 97% of its kinetic energy on O. O moves furthest. So the crystal would distort at 0 K, unless zero-point motion prevents it. Heat can make such a structure stable, which harmonic phonons can't show.", "The sums over the modes don't count as values, since they need every mode to be real. With every imaginary mode, which is 0.5% of all, taken as a real one of the same size, the sums over the zone give a mean frequency of 496 cm⁻¹, a zero-point energy of 92.3 meV per atom, and at 298 K an entropy of 18.6 and a heat capacity of 16.2 J/(K·mol of atoms). The lowest gap in the spectrum runs from 385 to 447 cm⁻¹."]}, "run_times": {"this_property": ["Our DFT code, r²SCAN single point (12 atoms, 192 k-points): 17 s on 4 vCPUs (AMD EPYC).", "Our DFT code, r²SCAN single point, 100 runs: from 6 s (12 atoms, 192 k-points) to 25 s (24 atoms, 96 k-points) on 16 vCPUs (AMD EPYC), summing to 25 min.", "Our DFT code, r²SCAN DFPT permittivity and Born charges with their ground state (12 atoms, 108 k-points, further k-points of its own for the field's response): 21 s on 16 vCPUs (AMD EPYC).", "phonopy, phonon spectrum and thermal properties from given force constants (12 atoms): 10 s on 4 vCPUs (Intel Xeon).", "phonopy, phonon density of states from given force constants (12 atoms): 5 s on 4 vCPUs (Intel Xeon).", "phonopy, phonon dispersion from given force constants (12 atoms): 2 s on 4 vCPUs (Intel Xeon).", "Together these used 6.8 vCPU-hours."]}}